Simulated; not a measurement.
{"material": "amorphous Mg₀.₉Ge₀.₁O₀.₆₇N₀.₂₉ on 4H-SiC", "family": "amorphous insulators on GaN and silicon carbide", "design": {"channel": "4H-SiC", "host": "Mg", "guest": "Ge", "share": 0.1, "nitrogen": 0.3}, "what": "one cell of amorphous Mg₀.₉Ge₀.₁O₀.₆₇N₀.₂₉", "formula": "Mg62Ge7N20O46", "method": "Quenched from the melt with the learned potential PET-MAD, which also gave the vibrations, and relaxed with its cell in r²SCAN (our DFT code). The gap with vibrations is from one snapshot, so its difference from the gap at rest is noisy. A gap is at Γ. It passes over one filled level for every 20 anions, and up to as many empty ones that are spread over fewer than ten atoms. The optical permittivity is from r²SCAN in VASP.", "check_against_measurements": {"summary": "Barriers for holes were compared with 18 photoemission values from three groups, mostly of simple oxides on GaN. A change of insulator within one group's values was 0.63 eV off, against 1.03 eV for predicting no change, but among the metal oxides alone it was hardly better than predicting no change. Barriers for electrons failed the same check (1.6 eV off, no better than no change), and oxynitrides, the interface's own dipole and the other properties are unchecked.", "properties": {"barrier for holes": {"bar": "missed, with an error in a change of 0.63 eV, where 0.5 was allowed and predicting no change gives 1.03", "least_change_taken_as_resolved": "0.65 eV"}}, "failed": {"barrier for electrons": "an error in a change of 1.63 eV, against a bar of 0.50 and 1.60 for predicting no change"}}, "known_limit": "Against 12 measured cases on GaN and SiC, ten of this method's conduction edges were within about 0.8 eV, as often high as low. MgO's was about 3 eV too low, and that of an oxide of Al and Ti 1.5 eV too high. So a change in the barrier for electrons between insulators was no better than predicting none.", "caveats": ["By our own rule, a cell is partly crystallised if its cations' strongest Bragg peak is over half a perfect crystal's. Glassy ones have 0.15 to 0.4 of it, and some lie between.", "The hybrid's gaps of these glasses can miss those of real films by about 2 eV either way. Silica's is 9.9 eV against a measured 8.9 (Afanas'ev and Stesmans, 2000), and MgO's barriers on GaN are 2.3 eV for holes and 0.1 for electrons, against a measured 1.2 and 2.8 (Supardan and colleagues, 2019)."], "quench_ps": 14.1, "partly_crystallised": false, "density_g_cm3": 3.102, "optical_permittivity_zz": 3.518, "gap_ev": {"r2scan": 2.23, "hse06": 2.962, "dielectric_dependent_pbe0": 3.948, "dielectric_dependent_pbe0_with_vibrations": 3.792}, "cations": {"Ge": {"anions_around": 4.0, "median_bond_angstrom": 1.838}, "Mg": {"anions_around": 4.339, "median_bond_angstrom": 2.045}}, "largest_force_left_ev_angstrom": 0.036, "structure_from_learned_potential": {"lattice_angstrom": [[11.772, 0.0, 0.0], [0.0, 11.772, 0.0], [0.0, 0.0, 11.772]], "sites_fractional": [["O", 0.6136, 0.1557, 0.9721], ["O", 0.2634, 0.1416, 0.2599], ["N", 0.082, 0.5962, 0.783], ["Mg", 0.2931, 0.0764, 0.6664], ["O", 0.0838, 0.1763, 0.9821], ["Mg", 0.5827, 0.7153, 0.5786], ["Mg", 0.7935, 0.7266, 0.9629], ["O", 0.1732, 0.0379, 0.538], ["O", 0.2588, 0.0745, 0.8323], ["O", 0.5466, 0.4785, 0.8237], ["Mg", 0.0918, 0.8003, 0.1079], ["Mg", 0.1139, 0.4703, 0.167], ["Mg", 0.9893, 0.8741, 0.915], ["O", 0.66, 0.8254, 0.9772], ["Mg", 0.661, 0.1887, 0.8106], ["Mg", 0.423, 0.5662, 0.7489], ["O", 0.156, 0.2095, 0.6693], ["Ge", 0.497, 0.9526, 0.5012], ["Mg", 0.9803, 0.0852, 0.0692], ["Mg", 0.3955, 0.608, 0.1181], ["Ge", 0.5114, 0.2046, 0.5846], ["O", 0.3271, 0.4235, 0.7531], ["Mg", 0.2392, 0.1874, 0.0433], ["O", 0.71, 0.0178, 0.7953], ["O", 0.3694, 0.9725, 0.4034], ["Mg", 0.4325, 0.92, 0.0566], ["N", 0.9272, 0.7504, 0.0697], ["O", 0.7453, 0.5686, 0.9396], ["Mg", 0.7493, 0.2248, 0.042], ["O", 0.6285, 0.7485, 0.7408], ["O", 0.7905, 0.4875, 0.2184], ["N", 0.3512, 0.674, 0.2873], ["Mg", 0.4211, 0.066, 0.2572], ["N", 0.4057, 0.433, 0.2201], ["Mg", 0.8409, 0.8154, 0.2061], ["O", 0.8217, 0.911, 0.5996], ["Mg", 0.82, 0.4606, 0.0495], ["Mg", 0.2689, 0.1224, 0.4264], ["Mg", 0.8128, 0.5259, 0.5792], ["Mg", 0.0314, 0.3352, 0.9907], ["Mg", 0.6035, 0.4955, 0.9767], ["Mg", 0.9272, 0.6527, 0.739], ["Mg", 0.0819, 0.3987, 0.443], ["N", 0.5629, 0.828, 0.4423], ["O", 0.5573, 0.5812, 0.1065], ["Ge", 0.4209, 0.5411, 0.3274], ["Mg", 0.0771, 0.7167, 0.5494], ["N", 0.3698, 0.7248, 0.8006], ["O", 0.6574, 0.5674, 0.5937], ["O", 0.8636, 0.3176, 0.9761], ["O", 0.7941, 0.2451, 0.7305], ["N", 0.2193, 0.7828, 0.6074], ["O", 0.8482, 0.5043, 0.7361], ["Mg", 0.7204, 0.6219, 0.2962], ["N", 0.9101, 0.4215, 0.4902], ["Mg", 0.4485, 0.3387, 0.8254], ["O", 0.2915, 0.5384, 0.9935], ["Ge", 0.6311, 0.2044, 0.3856], ["N", 0.5927, 0.0793, 0.5068], ["Mg", 0.0373, 0.4581, 0.6822], ["Mg", 0.5631, 0.4694, 0.5051], ["Mg", 0.5222, 0.7925, 0.8711], ["O", 0.3905, 0.2647, 0.985], ["N", 0.164, 0.8542, 0.2827], ["Mg", 0.9607, 0.5809, 0.4228], ["N", 0.931, 0.1195, 0.5684], ["O", 0.3099, 0.0303, 0.0624], ["Mg", 0.3258, 0.396, 0.0737], ["O", 0.0775, 0.9584, 0.0551], ["O", 0.9961, 0.0104, 0.7907], ["Mg", 0.9878, 0.9518, 0.6238], ["Mg", 0.8756, 0.3614, 0.8171], ["Mg", 0.7904, 0.0328, 0.4837], ["O", 0.0536, 0.3582, 0.8233], ["N", 0.3681, 0.217, 0.5277], ["Mg", 0.5864, 0.7429, 0.0994], ["Mg", 0.6681, 0.9937, 0.965], ["O", 0.4933, 0.9626, 0.9022], ["Mg", 0.8653, 0.368, 0.3246], ["N", 0.1502, 0.7875, 0.9347], ["Mg", 0.1947, 0.4746, 0.8438], ["O", 0.4264, 0.7572, 0.0389], ["Mg", 0.1129, 0.2355, 0.2614], ["Mg", 0.5997, 0.4502, 0.2032], ["Mg", 0.2689, 0.5721, 0.5285], ["Mg", 0.2691, 0.3298, 0.6237], ["Mg", 0.8565, 0.0897, 0.733], ["N", 0.5018, 0.1842, 0.7421], ["O", 0.0268, 0.8643, 0.4867], ["O", 0.5775, 0.5423, 0.3505], ["N", 0.1335, 0.6146, 0.4191], ["Mg", 0.4297, 0.8236, 0.3214], ["O", 0.178, 0.3315, 0.1076], ["O", 0.3909, 0.4659, 0.457], ["O", 0.0221, 0.0902, 0.2412], ["O", 0.4217, 0.6531, 0.5911], ["N", 0.5252, 0.2061, 0.2719], ["Ge", 0.1902, 0.6981, 0.3034], ["Mg", 0.2971, 0.7048, 0.9503], ["O", 0.687, 0.7604, 0.2204], ["Mg", 0.6517, 0.8929, 0.3068], ["Mg", 0.7559, 0.8578, 0.7415], ["Mg", 0.4066, 0.31, 0.3588], ["Mg", 0.8204, 0.273, 0.5482], ["Mg", 0.1783, 0.735, 0.7729], ["O", 0.1306, 0.2363, 0.4347], ["Mg", 0.0381, 0.6381, 0.955], ["O", 0.9158, 0.6671, 0.5669], ["Mg", 0.939, 0.6137, 0.1762], ["N", 0.8265, 0.9359, 0.3366], ["O", 0.6453, 0.3608, 0.0716], ["N", 0.6098, 0.3049, 0.5108], ["Mg", 0.6855, 0.5703, 0.771], ["O", 0.0305, 0.3852, 0.2818], ["O", 0.8779, 0.6829, 0.3263], ["O", 0.1659, 0.4463, 0.5771], ["N", 0.7829, 0.2079, 0.3652], ["O", 0.1227, 0.6383, 0.1784], ["Mg", 0.5289, 0.2428, 0.0924], ["Ge", 0.3626, 0.7857, 0.6601], ["Ge", 0.0746, 0.1597, 0.5525], ["O", 0.815, 0.08, 0.0877], ["Mg", 0.2051, 0.9566, 0.9416], ["Mg", 0.8647, 0.8049, 0.4676], ["O", 0.5048, 0.927, 0.2072], ["Mg", 0.4118, 0.1103, 0.8998], ["Mg", 0.8436, 0.0884, 0.2541], ["Mg", 0.202, 0.8901, 0.4677], ["N", 0.4269, 0.9314, 0.6404], ["O", 0.8767, 0.7818, 0.8256], ["O", 0.9916, 0.5, 0.053], ["Mg", 0.0069, 0.9431, 0.3397], ["Mg", 0.5454, 0.0036, 0.7454], ["Mg", 0.182, 0.0047, 0.1873], ["Mg", 0.1034, 0.1554, 0.8194]]}, "structure_after_r2scan": {"lattice_angstrom": [[11.614, -0.087, -0.015], [-0.087, 11.871, 0.307], [-0.015, 0.307, 11.78]], "sites_fractional": [["O", 0.6151, 0.1549, 0.972], ["O", 0.2613, 0.1404, 0.2503], ["N", 0.0852, 0.6063, 0.7632], ["Mg", 0.2886, 0.0596, 0.6598], ["O", 0.091, 0.1754, 0.9767], ["Mg", 0.5788, 0.7153, 0.58], ["Mg", 0.7925, 0.723, 0.9635], ["O", 0.1649, 0.0402, 0.5311], ["O", 0.2606, 0.066, 0.8244], ["O", 0.546, 0.4774, 0.8252], ["Mg", 0.0909, 0.7966, 0.111], ["Mg", 0.1276, 0.4764, 0.1581], ["Mg", 0.9858, 0.8725, 0.9183], ["O", 0.6607, 0.8218, 0.9775], ["Mg", 0.6645, 0.1885, 0.8109], ["Mg", 0.423, 0.5703, 0.7518], ["O", 0.1488, 0.2047, 0.6655], ["Ge", 0.5007, 0.9552, 0.502], ["Mg", 0.9813, 0.0829, 0.0631], ["Mg", 0.3859, 0.6052, 0.1258], ["Ge", 0.5135, 0.2038, 0.582], ["O", 0.3262, 0.4258, 0.7504], ["Mg", 0.2423, 0.1875, 0.0531], ["O", 0.7119, 0.0167, 0.7961], ["O", 0.3687, 0.9774, 0.406], ["Mg", 0.4354, 0.9192, 0.0616], ["N", 0.9247, 0.7488, 0.0707], ["O", 0.7464, 0.5679, 0.939], ["Mg", 0.7512, 0.2232, 0.0433], ["O", 0.6283, 0.7416, 0.7433], ["O", 0.7907, 0.4892, 0.214], ["N", 0.3557, 0.678, 0.2928], ["Mg", 0.4227, 0.0718, 0.2594], ["N", 0.3781, 0.4407, 0.2302], ["Mg", 0.839, 0.8098, 0.2062], ["O", 0.8209, 0.9069, 0.5999], ["Mg", 0.8256, 0.4588, 0.047], ["Mg", 0.2669, 0.1248, 0.4211], ["Mg", 0.8094, 0.5232, 0.5786], ["Mg", 0.0403, 0.3348, 0.9888], ["Mg", 0.6029, 0.4933, 0.9769], ["Mg", 0.9214, 0.6508, 0.7369], ["Mg", 0.082, 0.3979, 0.4382], ["N", 0.5615, 0.8321, 0.4453], ["O", 0.5485, 0.5707, 0.1031], ["Ge", 0.419, 0.542, 0.3324], ["Mg", 0.0823, 0.7168, 0.5675], ["N", 0.3707, 0.7245, 0.8054], ["O", 0.6526, 0.5679, 0.5923], ["O", 0.8702, 0.317, 0.9806], ["O", 0.8018, 0.244, 0.7326], ["N", 0.2142, 0.8146, 0.6214], ["O", 0.8442, 0.5016, 0.737], ["Mg", 0.7227, 0.6163, 0.2972], ["N", 0.9094, 0.4239, 0.4892], ["Mg", 0.4496, 0.3382, 0.8229], ["O", 0.2801, 0.5394, 0.9984], ["Ge", 0.6334, 0.2081, 0.3812], ["N", 0.5957, 0.0828, 0.5041], ["Mg", 0.0373, 0.4618, 0.6744], ["Mg", 0.5672, 0.4646, 0.5051], ["Mg", 0.522, 0.794, 0.8721], ["O", 0.3911, 0.267, 0.9856], ["N", 0.1664, 0.8556, 0.2836], ["Mg", 0.9674, 0.5882, 0.429], ["N", 0.9248, 0.1189, 0.5648], ["O", 0.3129, 0.0311, 0.0575], ["Mg", 0.3276, 0.3955, 0.0734], ["O", 0.0767, 0.9557, 0.0551], ["O", 0.9958, 0.007, 0.7921], ["Mg", 0.9911, 0.9493, 0.6222], ["Mg", 0.8807, 0.3589, 0.8182], ["Mg", 0.7895, 0.0304, 0.4815], ["O", 0.0569, 0.3687, 0.8219], ["N", 0.3672, 0.2151, 0.5259], ["Mg", 0.5849, 0.7307, 0.099], ["Mg", 0.6731, 0.9922, 0.9684], ["O", 0.4947, 0.9625, 0.9053], ["Mg", 0.8678, 0.3722, 0.3226], ["N", 0.1481, 0.7865, 0.9388], ["Mg", 0.1925, 0.4819, 0.837], ["O", 0.4227, 0.7577, 0.0472], ["Mg", 0.1102, 0.24, 0.2548], ["Mg", 0.6057, 0.4429, 0.2041], ["Mg", 0.273, 0.561, 0.5353], ["Mg", 0.2694, 0.3225, 0.6268], ["Mg", 0.8584, 0.0878, 0.7301], ["N", 0.5045, 0.1874, 0.7411], ["O", 0.0249, 0.8624, 0.4868], ["O", 0.5783, 0.5331, 0.3453], ["N", 0.1403, 0.6251, 0.436], ["Mg", 0.4272, 0.8294, 0.326], ["O", 0.1757, 0.3293, 0.1053], ["O", 0.3966, 0.4662, 0.4669], ["O", 0.0213, 0.0906, 0.2342], ["O", 0.4108, 0.6611, 0.5949], ["N", 0.5211, 0.2183, 0.2704], ["Ge", 0.1941, 0.7014, 0.3115], ["Mg", 0.2963, 0.7054, 0.9544], ["O", 0.6798, 0.7563, 0.224], ["Mg", 0.6513, 0.8895, 0.3048], ["Mg", 0.7544, 0.8558, 0.7436], ["Mg", 0.4034, 0.3144, 0.3628], ["Mg", 0.8187, 0.274, 0.5494], ["Mg", 0.1768, 0.7474, 0.7784], ["O", 0.1292, 0.2381, 0.4261], ["Mg", 0.0358, 0.6428, 0.9501], ["O", 0.9117, 0.6649, 0.5667], ["Mg", 0.9417, 0.6072, 0.1781], ["N", 0.8251, 0.9325, 0.3348], ["O", 0.6482, 0.358, 0.0716], ["N", 0.6188, 0.3038, 0.5072], ["Mg", 0.6847, 0.5702, 0.7708], ["O", 0.0338, 0.3941, 0.2767], ["O", 0.8794, 0.6794, 0.324], ["O", 0.1651, 0.4354, 0.5734], ["N", 0.7855, 0.2103, 0.35], ["O", 0.1246, 0.6395, 0.1902], ["Mg", 0.5307, 0.2391, 0.0879], ["Ge", 0.3605, 0.7915, 0.6641], ["Ge", 0.07, 0.161, 0.5466], ["O", 0.8132, 0.0731, 0.0819], ["Mg", 0.2056, 0.9547, 0.9431], ["Mg", 0.8624, 0.8047, 0.4722], ["O", 0.5058, 0.9379, 0.2108], ["Mg", 0.408, 0.1067, 0.9011], ["Mg", 0.8432, 0.0866, 0.2492], ["Mg", 0.199, 0.8938, 0.466], ["N", 0.4347, 0.9335, 0.643], ["O", 0.8797, 0.7764, 0.8254], ["O", 0.9976, 0.5046, 0.0478], ["Mg", 0.006, 0.9404, 0.3365], ["Mg", 0.5448, 0.0092, 0.7489], ["Mg", 0.1813, 0.0029, 0.1845], ["Mg", 0.1068, 0.1454, 0.8174]]}, "run_times": ["r²SCAN and HSE06 on the channel's crystal in our DFT code (8 atoms): 8 s on 16 vCPUs (Intel Xeon).", "melt, quench and vibrations of the glass with PET-MAD, 6 runs (135 atoms): 2,316 to 2,453 s each on 4 vCPUs (AMD EPYC).", "r²SCAN relaxation of the glass in our DFT code, 6 runs (135 atoms): 157 to 928 s each on 16 vCPUs (Intel Xeon).", "levels of the glass in our DFT code, once with HSE06 and twice with dielectric-dependent PBE0, 6 runs (135 atoms): 361 to 932 s each on 16 vCPUs (AMD EPYC, Intel Xeon).", "melt and quench of the insulator on the channel with PET-MAD, 10 runs (306 atoms): 830 to 3,244 s each on 16 vCPUs (AMD EPYC, Intel Xeon).", "r²SCAN relaxation of the stack in our DFT code, 10 runs (402 atoms): 279 to 950 s each on 16 vCPUs (AMD EPYC, Intel Xeon)."]}